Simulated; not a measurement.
{"formula": "Cu8Au2Ga", "space_group": "P-1", "property": "orbital make-up of the electronic states", "method": {"name": "r²SCAN, with Löwdin's projections of the states", "program": "our DFT code", "known_error": "In our tests on 61 crystals, our DFT code and VASP agreed within 0.05 eV on a centre and 1 point on a share nine times in ten, but another choice of orbitals often changes a share by 10 to 60% of itself, and typically moves a centre by 0.1 eV, or by 0.3 for an early metal's d and 0.7 for a metal's p."}, "notes": ["Our DFT code projects the states on free atoms' orbitals, made orthogonal by Löwdin's method, and our own script averages over energy, so counts and shares are approximate.", "A shell's centre is the mean energy of the middle 80% of its filled states, over all its element's atoms, and its marks are the means around their 10% and 90% points. Its count includes its share of the bonds, so a formally empty shell has one too.", "Energies are from the Fermi level, and states are counted down to −12 eV, or −17 for Ga 4s and Ga 4p. A shell may have gaps between its marks, so its centre is a mean and needn't be a level. Weight in a distant band can pull a mark far out, and the centre too.", "Densities of states are of both spins, and are converged to about 5%, except beside narrow peaks and in dips. Those at the Fermi level are averaged over about 0.1 eV, so beside a steep edge they take in its tail.", "These states are calculated without spin–orbit coupling, which would split Au 5d."], "caution": "Some of these results are doubtful; see the notes after them.", "structure": {"cell": {"a": 4.563, "b": 4.556, "c": 6.969, "alpha": 90.09, "beta": 96.52, "gamma": 99.35}, "sites": [["Cu", "2i", 0.1019, 0.183, 0.3589], ["Cu", "2i", 0.2725, 0.5468, 0.0911], ["Cu", "2i", 0.3666, 0.7409, 0.4587], ["Cu", "2i", 0.4674, 0.91, 0.822], ["Au", "2i", 0.1855, 0.3656, 0.7216], ["Ga", "1a", 0, 0, 0]], "relaxed_in": "r²SCAN", "starting_structure": "a calculated one from the Alexandria database"}, "values": {"filled_shells": {"Cu 3d": {"electrons_per_atom": 9.8, "centre_eV": -2.93, "lower_mark_eV": -4.5, "upper_mark_eV": -1.9}, "Au 5d": {"electrons_per_atom": 9.7, "centre_eV": -5.29, "lower_mark_eV": -6.5, "upper_mark_eV": -2.4}, "Ga 4s": {"electrons_per_atom": 1.4, "centre_eV": -7.19, "lower_mark_eV": -9.9, "upper_mark_eV": -1.3}, "Ga 4p": {"electrons_per_atom": 2.9, "centre_eV": -4.13, "lower_mark_eV": -7.4, "upper_mark_eV": -0.6}}, "states_at_the_fermi_level_per_eV_per_atom": 0.29, "mean_states_per_eV_per_atom_in_ranges_from_the_fermi_level": {"−1.5 to 0 eV": 0.35, "−0.3 to 0 eV": 0.31, "0 to 0.3 eV": 0.28, "0 to 1.5 eV": 0.26}, "shares_at_the_fermi_level_percent": {"Cu 3d": 26, "Ga 4p": 14, "Au 5d": 6, "Ga 4s": 3, "the rest": 51}, "states_at_the_fermi_level_per_eV_per_atom_of_its_element": {"Cu 3d": 0.1, "Au 5d": 0.087, "Ga 4s": 0.11, "Ga 4p": 0.46}}, "ground_state": {"method": "r²SCAN", "program": "our DFT code", "energy_above_hull_meV_per_atom": 18, "magnetic_order": "none"}, "notes_on_the_results": {"notes": ["Within 1.5 eV of the Fermi level the density of states, per eV and atom and averaged over about 0.1 eV, is highest (0.51) at the lower end of that range. Within 1.5 eV of the Fermi level it is lowest (0.23) at +1.30 eV.", "The rest of the states lies in shells that aren't named, such as most elements' outer s, or in no orbital, as between the atoms. At the Fermi level it is so large that the named shells are a poor description. Most metals' empty p shells aren't projected on, so their neighbours' counts and shares take in part of that weight."]}, "run_times": {"this_property": ["Our DFT code, r²SCAN single point with density of states (11 atoms, 320 k-points, 2,250-point k-mesh for the density of states): 75 s on 16 vCPUs (AMD EPYC)."]}}